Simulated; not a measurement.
{"material": "amorphous SiO₂/largely crystalline HfO₂ with an oxide layer of 75% Ga and 25% Sm", "family": "dipole layers between amorphous silica and largely crystalline hafnia", "design": {"dopant": "Ga", "codopant": "Sm", "share": 25}, "added_cations_1e14_per_cm2": {"Ga": 5.44, "Sm": 1.81}, "method": "Learned potentials made this structure. NEP89 quenched the two films, and PET-MAD relaxed them, and then, with every mass set to 25 u, melted the middle of the stack at 5000 K, held it at 3200 K for 4.5 ps, cooled it to 1400 K in 9 ps and then to 100 K, and relaxed it. r²SCAN in our DFT code at 500 eV (PAW, Γ point, dipole correction) then relaxed it for up to 12 steps, towards 0.12 eV/Å. Atoms tagged 0 stayed where the potentials put them, and those tagged 2 moved as one body. The undoped stacks' and crystalline oxides' values were calculated beforehand in our DFT code, with the same PAW files. A threshold shift is the vacuum step of a blank, which is the same stack with a layer of HfO₂, less this stack's. The learned potential is poor for open 4f shells, so it melted Y in place of Sm, and only the DFT relaxation tells the two apart. There Sm is trivalent, with its 4f electrons held in the core, so their levels are left out of the gap.", "check_against_measurements": "This method missed its check: for six elements, differences between mean shifts were 0.32 V off, where 0.25 was allowed and predicting no change gives 0.44. That supports a large change's direction, and not its size. The other quantities are unchecked. No measured shift was compared for Ga. No measured shift was compared for Sm.", "limits": "There is no silicon channel, gate metal or fixed charge, and the layer was put at the interface by hand. The potentials have no explicit long-range electrostatics. PET-MAD's energies favour large dipoles more than r²SCAN's do, so it probably exaggerates differences between layers. The slab's free faces can set its gap. The melt's height is fixed by an assumed volume for each oxide, which the added thickness mostly repeats.", "note": "This is one small glass. Its step scatters from glass to glass by 0.6 to 1.2 V, depending on the layer, so only the mean of many is a prediction. A state's shares are as our DFT code divides it among the atoms, and another division would give other shares.", "caution": "Some of these results are doubtful; see the notes after them.", "zero_of_the_shifts": "The blank only adds HfO₂ to HfO₂, which should shift nothing, yet its vacuum step lies 0.26 ± 0.05 V from that of the stack with no layer, for an unknown cause. So the zero of these shifts is unsure by about that much, and those from the blank were mostly more negative than the measured ones. This layer's mean shift is negative from the blank and positive from the stack with no layer, so the calculation doesn't show which way it moves a threshold.", "threshold_shift_of_all_cells_V": {"mean": -0.118, "standard_error": 0.086, "cells": 127, "mean_from_the_stack_with_no_layer": 0.145}, "r2SCAN": {"vacuum_step_hafnia_less_silica_eV": -3.029, "slab_gap_eV": 3.18, "highest_filled_state_shares": {"Si": 0.04, "O": 0.95, "Hf": 0.0, "Ga": 0.0, "Sm": 0.01}, "lowest_empty_state_shares": {"Si": 0.0, "O": 0.4, "Hf": 0.6, "Ga": 0.0, "Sm": 0.0}, "threshold_shift_V": 1.413, "largest_force_left_eV_per_angstrom": 0.099, "dopants": {"Ga": {"effective_coordination_number": 4.17, "oxygen_bond_angstrom": 1.878, "share_of_its_oxygens_on_Si": 0.3, "share_of_its_oxygens_on_Hf": 0.65}, "Sm": {"effective_coordination_number": 4.08, "oxygen_bond_angstrom": 2.214, "share_of_its_oxygens_on_Si": 0.56, "share_of_its_oxygens_on_Hf": 0.44}}, "Si_O_Si_bridges": 39, "oxygens_on_one_Si": 19, "O_O_bonds": 0}, "structure_from_the_learned_potentials": {"cell_angstrom": [10.5, 10.5, 29.0], "elements": "Si O Si O O O O O O Si O O O O Si Si O Si O Si O O O O Si O Si Si O O Si O O Si Si Si O O O Si O Si O O O Si Si Si Si O O O O O O O O O O O Si Si O O Si O O Si O O O O Hf O O O O O O O O O O O Hf Hf Hf O Hf O O O O O Hf Hf O O Hf O Hf O O O Hf O O O O Hf Hf O O Hf O O O O Hf Hf O O Hf Hf O O Hf O O Hf O O O Hf Hf O O O Hf O Hf O Hf O O Ga Sm O Ga O O O O Ga O O O O Ga Ga O O Sm Ga", "tags": "11101010110010101110000110000110000010011010110111100110111000100001110011112122211211121222111221212222121122212221211121121112211112211221222211111111111111111111", "positions_angstrom": [[7.449, 9.777, 18.58], [10.232, 1.036, 10.406], [2.481, 8.803, 11.621], [9.895, 1.526, 6.315], [5.57, 6.99, 14.24], [2.95, 8.216, 5.593], [4.563, 1.945, 15.412], [3.954, 6.67, 9.018], [9.921, 3.449, 11.299], [9.892, 1.884, 11.767], [7.539, 0.433, 5.547], [5.524, 9.154, 5.518], [1.328, 7.644, 11.848], [8.316, 4.594, 7.959], [9.478, 8.89, 16.099], [4.426, 3.384, 8.841], [1.998, 1.144, 15.386], [7.134, 5.004, 9.004], [1.955, 2.173, 10.611], [0.412, 2.685, 6.858], [1.203, 8.597, 7.504], [1.874, 0.763, 8.482], [1.94, 2.366, 6.442], [6.996, 6.581, 9.137], [3.44, 0.991, 16.074], [10.326, 4.081, 6.293], [7.068, 9.426, 5.988], [8.041, 10.284, 8.588], [0.317, 2.795, 8.487], [5.296, 8.572, 10.3], [2.08, 1.429, 12.056], [9.375, 7.399, 7.538], [2.1, 6.208, 7.087], [9.219, 7.242, 5.921], [4.06, 9.236, 6.248], [2.875, 1.327, 7.292], [0.659, 1.722, 12.84], [3.12, 4.274, 8.512], [8.546, 5.795, 5.596], [8.902, 4.667, 11.531], [8.656, 9.355, 17.497], [1.636, 7.568, 6.314], [6.124, 8.743, 18.046], [5.764, 4.244, 8.488], [7.634, 4.55, 10.535], [4.466, 3.264, 12.143], [8.265, 1.59, 6.424], [4.14, 8.265, 9.273], [0.523, 6.865, 10.677], [4.49, 3.24, 10.498], [7.754, 9.934, 10.1], [0.289, 7.352, 5.388], [3.415, 0.221, 6.249], [9.738, 6.068, 11.333], [2.777, 8.774, 10.026], [9.588, 9.929, 8.252], [3.394, 2.09, 12.689], [5.854, 2.651, 12.72], [8.559, 1.59, 12.584], [7.849, 1.303, 8.002], [10.303, 8.498, 8.302], [2.657, 5.803, 8.562], [1.447, 5.984, 9.682], [7.112, 9.356, 7.62], [8.732, 4.411, 6.415], [4.313, 8.902, 7.799], [8.168, 8.371, 5.387], [0.929, 1.662, 9.461], [2.061, 10.327, 11.966], [10.282, 8.043, 9.845], [4.19, 2.051, 7.938], [7.878, 3.098, 5.922], [0.06, 1.384, 15.578], [3.044, 7.119, 15.058], [7.502, 4.62, 16.199], [9.301, 6.083, 17.961], [0.789, 4.218, 23.612], [4.29, 3.267, 19.689], [4.29, 4.218, 23.612], [0.79, 9.467, 23.613], [9.542, 1.809, 21.603], [3.299, 1.226, 17.704], [5.901, 3.357, 17.839], [7.79, 9.466, 23.612], [7.741, 4.651, 18.232], [4.546, 8.625, 14.348], [5.997, 2.077, 19.475], [4.292, 9.466, 23.612], [4.412, 9.909, 18.299], [6.041, 9.784, 21.793], [6.039, 1.811, 21.603], [9.542, 9.783, 21.792], [7.779, 3.07, 19.616], [0.78, 3.215, 19.749], [2.557, 2.193, 19.457], [2.54, 8.316, 23.183], [4.287, 7.026, 23.55], [2.509, 9.215, 18.308], [9.541, 3.067, 23.185], [9.599, 10.239, 15.195], [4.291, 5.652, 22.082], [7.793, 4.217, 23.613], [7.793, 7.025, 23.553], [4.292, 1.777, 23.56], [0.69, 4.769, 18.212], [2.54, 4.536, 21.794], [8.1, 0.454, 19.711], [4.31, 8.442, 19.762], [9.542, 4.531, 21.79], [6.041, 3.066, 23.186], [9.542, 8.316, 23.184], [9.572, 3.543, 17.926], [0.791, 7.025, 23.557], [4.292, 0.404, 22.087], [2.535, 7.062, 21.599], [5.998, 5.895, 18.096], [0.792, 1.776, 23.558], [3.65, 8.466, 12.643], [5.985, 7.26, 19.517], [2.461, 7.533, 19.552], [2.542, 1.814, 21.605], [6.289, 0.551, 18.152], [9.664, 2.024, 19.377], [2.541, 3.068, 23.187], [2.438, 3.738, 17.98], [0.751, 5.975, 19.886], [9.4, 7.281, 19.553], [6.042, 4.534, 21.795], [6.042, 7.06, 21.601], [4.224, 4.77, 18.173], [4.164, 5.947, 19.909], [10.468, 0.994, 17.594], [7.748, 5.897, 19.99], [7.792, 0.402, 22.085], [0.79, 5.653, 22.083], [7.758, 8.493, 19.716], [4.017, 9.93, 16.093], [7.791, 1.775, 23.555], [0.792, 0.404, 22.086], [5.747, 10.075, 13.816], [7.793, 5.651, 22.083], [9.544, 7.059, 21.601], [6.041, 8.317, 23.183], [2.542, 9.788, 21.796], [9.711, 3.048, 14.977], [5.714, 1.327, 13.977], [7.196, 8.006, 10.642], [4.304, 0.686, 19.948], [5.95, 3.459, 15.95], [0.489, 8.48, 19.513], [0.696, 5.511, 16.218], [0.525, 8.57, 16.697], [8.966, 7.604, 15.332], [4.276, 5.687, 14.427], [0.905, 0.677, 19.884], [4.097, 4.659, 12.896], [7.008, 2.245, 15.02], [4.532, 4.685, 15.987], [8.225, 2.883, 13.823], [0.802, 9.932, 18.368], [2.556, 6.396, 17.882], [8.427, 4.646, 13.12], [9.199, 5.478, 15.247], [1.708, 7.062, 16.274]]}, "structure_after_r2SCAN": {"cell_angstrom": [10.5, 10.5, 29.0], "elements": "Si O Si O O O O O O Si O O O O Si Si O Si O Si O O O O Si O Si Si O O Si O O Si Si Si O O O Si O Si O O O Si Si Si Si O O O O O O O O O O O Si Si O O Si O O Si O O O O Hf O O O O O O O O O O O Hf Hf Hf O Hf O O O O O Hf Hf O O Hf O Hf O O O Hf O O O O Hf Hf O O Hf O O O O Hf Hf O O Hf Hf O O Hf O O Hf O O O Hf Hf O O O Hf O Hf O Hf O O Ga Sm O Ga O O O O Ga O O O O Ga Ga O O Sm Ga", "tags": "11101010110010101110000110000110000010011010110111100110111000100001110011112122211211121222111221212222121122212221211121121112211112211221222211111111111111111111", "positions_angstrom": [[7.708, 9.403, 18.164], [10.306, 0.91, 10.357], [2.457, 8.659, 11.562], [9.895, 1.526, 6.315], [5.855, 6.724, 13.834], [2.95, 8.216, 5.593], [4.832, 1.584, 15.058], [3.954, 6.67, 9.018], [10.037, 3.3, 11.31], [9.969, 1.727, 11.709], [7.539, 0.433, 5.547], [5.524, 9.154, 5.518], [1.27, 7.552, 11.845], [8.316, 4.594, 7.959], [9.706, 8.686, 15.667], [4.426, 3.384, 8.841], [2.282, 0.761, 15.026], [7.152, 4.945, 9.044], [1.97, 2.118, 10.617], [0.412, 2.685, 6.858], [1.203, 8.597, 7.504], [1.874, 0.763, 8.482], [1.94, 2.366, 6.442], [7.048, 6.485, 9.442], [3.713, 0.64, 15.708], [10.326, 4.081, 6.293], [7.068, 9.426, 5.988], [8.041, 10.284, 8.588], [0.317, 2.795, 8.487], [5.254, 8.657, 10.281], [2.177, 1.282, 11.99], [9.375, 7.399, 7.538], [2.1, 6.208, 7.087], [9.219, 7.242, 5.921], [4.06, 9.236, 6.248], [2.875, 1.327, 7.292], [0.746, 1.533, 12.818], [3.12, 4.274, 8.512], [8.546, 5.795, 5.596], [8.948, 4.485, 11.428], [8.918, 9.117, 17.077], [1.636, 7.568, 6.314], [6.399, 8.35, 17.643], [5.764, 4.244, 8.488], [7.712, 4.241, 10.448], [4.572, 3.06, 12.056], [8.265, 1.59, 6.424], [4.131, 8.261, 9.253], [0.482, 6.786, 10.638], [4.541, 3.08, 10.442], [7.759, 9.979, 10.112], [0.289, 7.352, 5.388], [3.415, 0.221, 6.249], [9.756, 5.906, 11.287], [2.715, 8.684, 9.975], [9.588, 9.929, 8.252], [3.518, 1.886, 12.602], [5.988, 2.493, 12.623], [8.656, 1.379, 12.521], [7.849, 1.303, 8.002], [10.303, 8.498, 8.302], [2.657, 5.803, 8.562], [1.446, 5.933, 9.673], [7.112, 9.356, 7.62], [8.732, 4.411, 6.415], [4.313, 8.902, 7.799], [8.168, 8.371, 5.387], [0.944, 1.654, 9.437], [2.12, 10.187, 11.951], [10.274, 7.998, 9.839], [4.19, 2.051, 7.938], [7.878, 3.098, 5.922], [0.35, 1.132, 15.093], [3.434, 6.866, 14.903], [7.709, 4.202, 15.814], [9.511, 5.719, 17.497], [1.064, 3.773, 23.196], [4.546, 2.845, 19.326], [4.566, 3.773, 23.196], [1.065, 9.022, 23.197], [9.817, 1.364, 21.187], [3.581, 0.837, 17.336], [6.145, 2.959, 17.49], [8.065, 9.021, 23.196], [7.992, 4.225, 17.832], [4.818, 8.346, 14.041], [6.272, 1.652, 19.08], [4.567, 9.022, 23.196], [4.682, 9.506, 17.9], [6.316, 9.339, 21.377], [6.314, 1.366, 21.187], [9.817, 9.338, 21.376], [8.048, 2.645, 19.208], [1.053, 2.797, 19.36], [2.824, 1.782, 19.064], [2.815, 7.871, 22.767], [4.562, 6.581, 23.134], [2.774, 8.8, 17.858], [9.816, 2.622, 22.769], [9.838, 10.02, 14.763], [4.566, 5.206, 21.666], [8.068, 3.772, 23.197], [8.068, 6.58, 23.137], [4.567, 1.332, 23.144], [0.982, 4.369, 17.791], [2.815, 4.091, 21.378], [8.304, 0.052, 19.348], [4.575, 8.031, 19.343], [9.816, 4.086, 21.374], [6.316, 2.621, 22.77], [9.816, 7.871, 22.768], [9.845, 3.184, 17.567], [1.066, 6.58, 23.141], [4.567, -0.04, 21.671], [2.81, 6.617, 21.183], [6.269, 5.504, 17.712], [1.066, 1.331, 23.142], [3.651, 8.246, 12.532], [6.266, 6.862, 19.11], [2.723, 7.15, 19.162], [2.818, 1.369, 21.189], [6.547, 0.161, 17.73], [9.952, 1.625, 18.954], [2.816, 2.623, 22.771], [2.708, 3.332, 17.589], [1.003, 5.556, 19.467], [9.676, 6.853, 19.136], [6.317, 4.089, 21.379], [6.317, 6.615, 21.185], [4.49, 4.366, 17.82], [4.459, 5.54, 19.533], [10.786, 0.667, 17.173], [8.037, 5.475, 19.583], [8.067, -0.044, 21.669], [1.065, 5.208, 21.667], [8.059, 8.083, 19.266], [4.338, 9.598, 15.723], [8.066, 1.33, 23.139], [1.067, -0.041, 21.67], [6.058, 9.726, 13.328], [8.068, 5.206, 21.667], [9.819, 6.614, 21.185], [6.316, 7.872, 22.767], [2.817, 9.343, 21.38], [9.964, 2.84, 14.781], [6.067, 0.972, 13.62], [7.153, 8.089, 10.915], [4.579, 0.257, 19.549], [6.136, 3.034, 15.602], [0.751, 8.069, 19.049], [1.02, 5.226, 15.872], [0.748, 8.288, 16.255], [9.087, 7.467, 14.891], [4.562, 5.446, 14.204], [1.174, 0.241, 19.472], [4.177, 4.467, 12.736], [7.271, 1.776, 14.834], [4.792, 4.34, 15.685], [8.404, 2.706, 13.764], [1.066, 9.553, 17.9], [2.848, 6.007, 17.538], [8.449, 4.422, 13.002], [9.429, 5.322, 14.957], [1.996, 6.786, 15.972]]}, "notes_on_the_results": {"known_limit": "Where our DFT code holds a lanthanide's 4f shell in the core, it uses pslibrary's PAW files with an added f projector. That projector was set by agreement with VASP, so a repeat in VASP isn't wholly independent. "}, "run_times": ["melt and quench of 2 cells with the learned potential PET-MAD, 64 runs (164 atoms): 2,119 to 5,181 s each on 4 vCPUs (AMD EPYC, Intel Xeon).", "r²SCAN relaxation in our DFT code, 128 runs (164 atoms): 123 to 855 s each on 16 vCPUs (AMD EPYC, Intel Xeon).", "HSE06 single point in our DFT code, 4 runs (164 atoms): 440 to 937 s each on 16 vCPUs (AMD EPYC, Intel Xeon)."]}